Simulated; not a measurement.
{"formula": "MgMnPd6", "space_group": "P4/mmm", "property": "magnetocrystalline anisotropy and orbital moments", "method": {"name": "r²SCAN with spin–orbit coupling, in the projected form, by second variation, summed by tetrahedra", "program": "dft", "known_error": "On 20 ferromagnetic metals in our tests, given their measured structures and orders, it had the measured easy direction for 16 and the anisotropy constant within a factor of two for 10, but another order can reverse its sign. r²SCAN has no unique form for spins that can tilt. On 60 random magnets with small cells, in the DFT code but with smearing, older PAW data and coarser k-meshes, the spin–orbit part in its multicollinear form, which we trust less, differed from the projected form's by a median of 21%, and had the other sign for 6. In the projected form, second variation came within 10% of self-consistent runs for 56 of the 58 of those that had both."}, "notes": ["In the calculated order, spins are parallel out to 7.83 Å, and opposed in all of the Mn–Mn pairs at 7.84 Å and in half at 8.76 Å. The real crystal's pattern can be another.", "The anisotropy is for 0 K, and includes the dipolar energy. We haven't tested the orbital moments against measurements.", "An element's sites are numbered as they come in the structure.", "The remaining notes are on the crystal's structure and ground state.", "r²SCAN can give a metal moments that are too large, or that the real one lacks, and can choose the wrong order."], "structure": {"cell": {"a": 3.914, "c": 7.843}, "sites": [["Mg", "1a", 0, 0, 0], ["Mn", "1b", 0, 0, 0.5], ["Pd", "1c", 0.5, 0.5, 0], ["Pd", "1d", 0.5, 0.5, 0.5], ["Pd", "4i", 0, 0.5, 0.253]], "relaxed_in": "r²SCAN", "starting_structure": "a calculated one from the Alexandria database"}, "values": {"anisotropy_constant_MJ_per_m3": -0.15, "anisotropy_energy_meV_per_magnetic_atom": -0.11, "easy_plane_at_right_angles_to": "c", "direction_is_clear_of_the_k_point_error": true, "orbital_moments_μB": {"spins along c": {"Mn": 0.014, "Pd2": 0.013, "Pd3": 0.008}, "spins along a": {"Mn": 0.014, "Pd2": 0.015, "Pd3": 0.007}}}, "ground_state": {"method": "r²SCAN", "program": "dft", "energy_above_hull_meV_per_atom": 5, "magnetic_order": "antiferromagnetic"}, "notes_on_the_results": {"notes": ["Spin–orbit coupling is added to the collinear state by second variation. In r²SCAN the spin moments within atomic spheres are Mn ±4.16, Pd2 ±0.19, Pd3 ±0.11 μB.", "The spins lie in the plane at right angles to c. Along c they cost 0.112 meV per magnetic atom more, so K = −0.150 MJ/m³, to within about 0.022 from the k-points and how they are summed.", "In meV per magnetic atom, the energy along a less that along c is made of +0.022 from spin–orbit coupling in second variation with smearing, −0.005 from removing the smearing and −0.129 from the dipolar fields between the atoms (without a sample's shape). Half the change in each element's spin–orbit energy is Mg +0.000, Mn −0.003, Pd +0.024. That splits what two elements cause together equally between them, and would add up to the first part if second order were exact.", "Orbital moments are means over a site's atoms, projected on orthogonalised (Löwdin) atomic orbitals, in second variation, and positive where parallel to the atom's spin.", "The dipolar part is summed over the spin density of the run without spin–orbit coupling. It leaves out each atom's field on itself, taking an atom to be all the points that lie nearest to it.", "In its projected form, r²SCAN sees the spin density only along the direction that is being tested, so a tilt of the spins away from that direction has no exchange field.", "The finest k-mesh has 1,600 points. The directions' energies are summed on it by tetrahedra, which have no smearing but converge more slowly with the k-mesh. The density, the spin and orbital moments and the elements' shares have a Gaussian smearing of 0.1 eV. The PAW data and the cutoff, of 528 eV, are the defaults of the DFT code."]}, "run_times": {"this_property": ["r²SCAN single point (16 atoms, 200 k-points, spin-polarised): 22 s on 8 vCPUs (Intel Xeon).", "NumPy and SciPy, dipolar sum over the spin density: 7 s on 8 vCPUs (Intel Xeon).", "r²SCAN single point with force-theorem magnetic anisotropy, continued from the converged state (16 atoms, 200 k-points, 1,600-point k-mesh for the non-self-consistent bands, spin-polarised): 3.9 min on 8 vCPUs (Intel Xeon).", "Together these used 35 vCPU-minutes."]}}